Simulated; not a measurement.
{"formula": "CsK2InBi2", "space_group": "Ibam", "property": "relaxed structure and formation energy", "method": {"name": "r²SCAN+rVV10", "program": "our DFT code"}, "notes": ["A learned potential took the relaxation's first steps, and DFT finished it. No distortion of lower symmetry was looked for, except any that an order of spins or orbitals brings, so the crystal may be unstable against one.", "The values with spin–orbit coupling rest on a further run, with no atom moved. All the others leave it out.", "The hull is built from a list of measured and predicted phases of these elements, in the same method. Most of those were relaxed by a learned potential and then loosely by DFT, which in a few left the potential's cell as it was.", "Without spin–orbit coupling, which lowers free atoms of Tl, Pb, Bi and Po, the cohesive energy is too high.", "The formation energy is relative to bcc Cs, bcc K, fcc In and rhombohedral Bi.", "Our list of phases has no other structure of this formula, so none was compared.", "Its two gaps alone don't show whether spin–orbit coupling has inverted the bands.", "Without spin–orbit coupling, the gap in r²SCAN+rVV10 of a compound of Pb, Bi or Po can be far wider than the real one, as it is in PbTe and Bi₂Te₃.", "With spin–orbit coupling a gap in r²SCAN+rVV10 is usually too narrow, unless the bands are inverted, so it needn't be nearer the real one than the gap without."], "caution": "Some of these results are doubtful; see the notes after them.", "values": {"formation_energy_eV_per_atom": -0.478, "energy_above_hull_meV_per_atom": 45, "cohesive_energy_eV_per_atom": 2.21, "band_gap_eV": 0.45, "gap_is_direct": true, "least_direct_gap_eV": 0.45, "density_g_per_cm3": 4.61, "volume_Å3_per_atom": 44.62, "magnetic_order": "none", "formation_energy_with_spin_orbit_eV_per_atom": -0.476, "band_gap_with_spin_orbit_eV": 0.07, "least_direct_gap_with_spin_orbit_eV": 0.07, "dimensions_of_bonding": 3, "is_polar": false, "nearest_neighbours_Å": {"In–Bi": 2.99, "K–Bi": 3.52, "Cs–Cs": 3.86}, "neighbours": {"Cs": "2 Cs at 3.86 Å, 4 Bi at 3.90 Å and 4 K at 4.49 Å", "K": "5 Bi (2 at 3.52 to 3.54 and 3 at 4.00 to 4.01 Å), 2 In at 3.58 Å and 2 Cs at 4.49 Å", "In": "4 Bi at 2.99 Å and 4 K at 3.58 Å", "Bi": "2 In at 2.99 Å (80° apart), 5 K (2 at 3.52 to 3.54 and 3 at 4.00 to 4.01 Å) and 2 Cs at 3.90 Å"}, "shortest_distances_of_other_pairs_Å": {"In–In": 3.86}, "lowest_mixture_of_other_formulas": [{"formula": "Cs2KInBi2", "space_group": "Ibam", "share_of_atoms": 0.5, "formation_energy_eV_per_atom": -0.556, "structure_is_from": "Alexandria"}, {"formula": "K11In6Bi9", "space_group": "P-1", "share_of_atoms": 0.271, "formation_energy_eV_per_atom": -0.475, "structure_is_from": "the Materials Project"}, {"formula": "K6InBi3", "space_group": "P-1", "share_of_atoms": 0.208, "formation_energy_eV_per_atom": -0.508, "structure_is_by_analogy": true}, {"formula": "KBi", "space_group": "P2_1/c", "share_of_atoms": 0.021, "formation_energy_eV_per_atom": -0.477, "structure_is_from": "the Materials Project"}], "energy_above_that_mixture_meV_per_atom": 45}, "structure": {"cell": {"a": 9.586, "b": 14.471, "c": 7.719}, "sites": [["Cs", "4a", 0, 0, 0.25], ["K", "8j", 0.1703, 0.3247, 0], ["In", "4b", 0.5, 0, 0.25], ["Bi", "8j", 0.1818, 0.602, 0]], "relaxed_in": "r²SCAN+rVV10", "before_relaxation": {"source": "a calculated one from the Alexandria database", "space_group": "Ibam", "cell": {"a": 9.69, "b": 14.669, "c": 8.012}, "sites": [["Cs", "4a", 0, 0, 0.25], ["K", "8j", 0.1656, 0.3222, 0], ["In", "4b", 0.5, 0, 0.25], ["Bi", "8j", 0.1831, 0.5983, 0]]}}, "repeats": [{"of": "relaxation and ground state", "report": ["VASP relaxed CsK₂InBi₂ again in r²SCAN+rVV10, from our DFT code's structure but with its own starting spins, with VASP's own PAW files and energies of the elements. Our DFT code's values are in brackets.", "It has space group Ibam, with a = 9.593 Å (9.586 Å), b = 14.465 Å (14.471 Å), c = 7.726 Å (7.719 Å), and no atom shifted by more than 0.003 Å within the cell.", "Formation energy: −0.480 eV per atom (−0.478).", "Volume: 44.67 Å³ per atom (44.62).", "Gap: 0.44 eV (0.45)."], "run_times": {"this_calculation": ["The learned potential PET-OMat, finite-difference Hessian to precondition DFT's relaxation, 2 runs (12 atoms): 8 to 10 s each on 4 vCPUs (AMD EPYC)."]}}], "notes_on_the_results": {"notes": ["With a gap as narrow as this crystal's, r²SCAN+rVV10 can put the wrong valley lowest, as it does in Ge.", "No moments survive from a start with parallel spins.", "The band gap is direct, at Γ."], "on_the_method": {"known_error": "On compounds with a large volume per atom in our tests, it missed measured formation enthalpies by 0.06 eV per atom and volumes by 1.7% on average. Its competing phases and elements may have used any of our builds. Put on one zero, their energies agreed within 0.13 meV per atom in nine of ten, but about one magnetic run in fifty ended in another state."}}, "run_times": {"relaxation_and_ground_state": ["The learned potential PET-MAD, first guess at the structure, which DFT may not use (12 atoms): 13 s on 4 vCPUs (AMD EPYC).", "Our DFT code, r²SCAN+rVV10 single point, 2 runs (12 atoms): 15 s (24 k-points) and 30 s (3×3×3 k-mesh, spin-polarised) on 4 vCPUs (Intel Xeon).", "Our DFT code, r²SCAN+rVV10 relaxation, 2 runs (12 atoms): 13 s (72 k-points, 2 steps) and 24 s (32 k-points, 6 steps) on 16 vCPUs (Intel Xeon).", "Our DFT code, r²SCAN+rVV10 single point with band energies (12 atoms, 48 k-points, bands at 65 k-points): 14 s on 16 vCPUs (Intel Xeon).", "Our DFT code, r²SCAN+rVV10 single point with band energies, 2 runs (12 atoms, 48 k-points): 23 s (bands at 8 k-points) and 31 s (bands at 10 k-points) on 4 vCPUs (Intel Xeon).", "Our DFT code, r²SCAN+rVV10+SOC single point with band energies, 2 runs (12 atoms, 24 k-points): 21 s (bands at 11 k-points) and 37 s (with a search for the band edges over many further k-points) on 16 vCPUs (Intel Xeon).", "Together these used 37 vCPU-minutes."]}}